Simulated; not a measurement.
{"material": "Fm-3m Cu(111) on Immm V₃B₄(001)", "family": "joints between two conductors", "design": {"substrate": "V3B4", "film": "Cu", "fit": 1}, "method": "One abrupt interface between two stoichiometric slabs in vacuum, at 0 K, with the film strained to the substrate. Indices are on the axes of each space group's standard setting. Each crystal was relaxed beforehand in r²SCAN+rVV10 in VASP. The learned potential PET-MAD ranked its faces and endings, and with D3 chose the arrangement, and but for magnetic metals and some other magnets set the film's thinning and inner displacements and each slab's far face, which DFT holds as they are. r²SCAN+rVV10 in our DFT code (PAW, 480 eV, dipole correction) relaxed up to 6 Å on each side of the interface, and the same atoms of each slab alone, for up to three pairs of endings. The values are those of the pair with the highest work of separation less the cost of its two cuts, which is the potential's less what the bare slabs gain in DFT.", "check_against_measurements": {"summary": "The works were compared with published values for 30 pairs. The 6 pairs of solid elements, whose values rest on estimated surface energies, were 0.27 J/m² off (root mean square), but the 24 of a metal on a carbide, nitride or boride, mostly measured as liquid drops and then raised by 28% (the median by which the solid metals' calculated surface energies exceed their liquids' measured surface tensions), were 1.3 J/m² too high on average, and their differences hardly beat predicting none (1.15 against 1.26 J/m²). The work functions of 41 faces, nearly all of elements, were 0.31 eV off, and 0.11 eV too low on average. Works between other compounds, and the distance, are unchecked. About a fifth of the library was added after this comparison: most of its magnets, ordered alloys and semimetals, every crystal of over 24 atoms, and those with Pr, Nd or a noble gas.", "properties": {"work of separation": {"bar": "missed, with an error in a change of 1.18 J/m², against a bar of 0.45 and 1.44 for predicting no change", "least_change_taken_as_resolved": "1.45 J/m²"}, "contact potential": {"bar": "missed, with an error in a change of 0.41 eV, against a bar of 0.30 and 0.82 for predicting no change", "least_change_taken_as_resolved": "0.45 eV"}}}, "warnings": ["Nothing tests how far the two crystals would react in time, or whether this interface could be grown. Other faces, endings or oxygen contents can give very different values."], "substrate": {"formula": "V3B4", "space_group": "Immm", "lattice_lengths_A": [2.967, 3.022, 13.148], "face": "(001)", "cells_in_the_ending": 1, "outer_planes_before_relaxing": "V, B at 0.7 Å, B at 1.6 Å, V at 2.5 Å", "on_the_relaxed_bare_face": "each element's outermost atom lies at a depth of 0.0 Å for V and 0.6 Å for B", "bare_work_function_eV": 4.07}, "film": {"formula": "Cu", "space_group": "Fm-3m", "lattice_lengths_A": [3.569, 3.569, 3.569], "face": "(111)", "cells_in_the_ending": 1, "outer_planes_before_relaxing": "Cu, Cu at 2.1 Å", "note": "The lattice lengths are the unstrained crystal's, and the bare levels the strained film's.", "bare_work_function_eV": 4.99}, "fit": "5 cells of Cu(111) on 3 of V₃B₄(001), with [1-21] along [110], in 26.9 Å² and 72 atoms; the film is strained by +0.9% and −3.3% in the plane and +0.9% along its normal", "values": {"work_of_separation_J_per_m2": 3.7, "shortest_distance_across_A": 2.38, "contact_potential_eV": 0.91}, "standard_errors": {}, "definitions": {"work_of_separation_J_per_m2": "The energy to part the interface into two relaxed slabs, with the film still strained.", "shortest_distance_across_A": "The shortest distance between an atom of the substrate and one of the film.", "contact_potential_eV": "The film's work function less the substrate's, on the bare faces that join."}, "search": ["the learned potential PET-MAD, with D3's dispersion, relaxed 32 placings, and has a work of separation of 4.17 J/m² for this one", "V₃B₄ ends, before relaxing and in one cell of its face, in V, B at 0.7 Å, B at 1.6 Å, V at 2.5 Å"], "other_endings": [], "bonding": "shortest distance across 2.38 Å (Cu–V, the film's atom first); contacts within 1.17 times their covalent radii and 0.7 Å of both atoms' shortest: Cu–V 40.9 per nm² at 2.38–2.98 Å, Cu–B 7.4 per nm² at 2.41–2.43 Å", "structure": {"cell_A": [[2.967, 3.022, 0.0], [-5.934, 3.022, 0.0], [0.0, 0.0, 38.4]], "symbols": "V B B V B B V V B B V B B V V B B V B B V V B B V B B V V B B V B B V V B B V B B V Cu Cu Cu Cu Cu Cu Cu Cu Cu Cu Cu Cu Cu Cu Cu Cu Cu Cu Cu Cu Cu Cu Cu Cu Cu Cu Cu Cu Cu Cu", "substrate_atoms": 42, "positions_from_the_learned_potential_A": [[-2.97, 4.53, 7.32], [-1.48, 3.02, 7.84], [-2.97, 3.02, 8.81], [-1.48, 4.53, 9.71], [-2.97, 3.02, 10.54], [-1.48, 3.02, 11.47], [-2.97, 1.51, 12.14], [-4.45, 3.02, 13.78], [-2.97, 1.51, 14.44], [-1.49, 4.53, 15.37], [-2.97, 3.02, 16.23], [-1.48, 4.52, 17.11], [-2.97, 1.51, 18.01], [-1.48, 3.02, 18.71], [0.0, 1.51, 7.32], [-4.45, 3.02, 7.84], [-2.97, 6.04, 8.81], [-4.45, 4.53, 9.71], [-2.97, 6.04, 10.54], [-4.45, 3.02, 11.47], [-2.97, 4.53, 12.14], [1.48, 3.02, 13.78], [-2.97, 4.53, 14.44], [-4.45, 4.53, 15.37], [-2.97, 6.04, 16.23], [-4.45, 4.53, 17.09], [-2.97, 4.53, 18.03], [-4.45, 3.03, 18.62], [0.0, 4.53, 7.32], [1.49, 3.02, 7.84], [0.0, 3.02, 8.81], [-1.48, 1.51, 9.71], [-0.0, 3.02, 10.54], [1.48, 3.02, 11.47], [-0.0, 1.51, 12.14], [-1.48, 3.02, 13.78], [-0.0, 1.51, 14.44], [-1.48, 1.51, 15.38], [0.0, 3.03, 16.23], [-1.48, 1.52, 17.11], [0.0, 1.52, 18.03], [1.49, 3.02, 18.62], [-0.69, 0.37, 31.08], [-5.25, 2.96, 29.03], [-3.28, 4.95, 26.98], [2.24, 3.26, 24.91], [-5.32, 2.84, 22.75], [-3.2, 4.76, 20.44], [-2.47, 2.19, 31.08], [-1.09, 1.75, 29.03], [0.88, 3.74, 26.98], [-2.49, 2.1, 24.97], [-1.1, 1.6, 22.94], [0.84, 3.68, 20.86], [-0.09, 2.79, 31.08], [1.28, 2.36, 29.03], [0.29, 1.33, 26.98], [-0.12, 2.68, 24.95], [1.23, 2.21, 22.76], [0.21, 1.29, 20.42], [-4.25, 4.0, 31.08], [-2.87, 3.57, 29.03], [-3.87, 2.54, 26.98], [-4.31, 3.9, 24.91], [-2.94, 3.49, 22.92], [-3.82, 2.39, 20.87], [-1.87, 4.6, 31.08], [-0.5, 4.17, 29.03], [-1.5, 3.14, 26.98], [-1.92, 4.52, 24.94], [-0.51, 4.09, 22.99], [-1.48, 3.03, 21.09]], "relaxed_positions_A": [[-2.97, 4.53, 7.32], [-1.48, 3.02, 7.84], [-2.97, 3.02, 8.81], [-1.48, 4.53, 9.71], [-2.97, 3.02, 10.54], [-1.48, 3.02, 11.47], [-2.97, 1.51, 12.14], [-4.45, 3.02, 13.78], [-2.97, 1.51, 14.45], [-1.49, 4.53, 15.38], [-2.97, 3.02, 16.23], [-1.49, 4.53, 17.12], [-2.97, 1.51, 18.01], [-1.48, 3.02, 18.72], [0.0, 1.51, 7.32], [-4.45, 3.02, 7.84], [-2.97, 6.04, 8.81], [-4.45, 4.53, 9.71], [-2.97, 6.04, 10.54], [-4.45, 3.02, 11.47], [-2.97, 4.53, 12.14], [1.48, 3.02, 13.78], [-2.97, 4.53, 14.45], [-4.45, 4.53, 15.38], [-2.97, 6.04, 16.23], [-4.45, 4.53, 17.11], [-2.97, 4.54, 18.05], [-4.45, 3.03, 18.65], [0.0, 4.53, 7.32], [1.49, 3.02, 7.84], [0.0, 3.02, 8.81], [-1.48, 1.51, 9.71], [-0.0, 3.02, 10.54], [1.48, 3.02, 11.47], [0.0, 1.51, 12.14], [-1.48, 3.02, 13.78], [-0.0, 1.51, 14.45], [-1.48, 1.51, 15.38], [-0.0, 3.02, 16.23], [-1.48, 1.52, 17.12], [-0.0, 1.51, 18.05], [1.48, 3.02, 18.64], [-0.67, 0.38, 31.15], [-5.23, 2.97, 29.1], [-3.26, 4.96, 27.06], [2.24, 3.27, 24.96], [-5.32, 2.85, 22.79], [-3.19, 4.75, 20.45], [-2.45, 2.19, 31.15], [-1.07, 1.76, 29.1], [0.9, 3.75, 27.06], [-2.49, 2.11, 25.02], [-1.1, 1.62, 22.98], [0.86, 3.68, 20.91], [-0.07, 2.8, 31.15], [1.3, 2.36, 29.1], [0.31, 1.33, 27.06], [-0.11, 2.68, 25.0], [1.24, 2.21, 22.8], [0.21, 1.3, 20.44], [-4.23, 4.0, 31.15], [-2.85, 3.57, 29.1], [-3.85, 2.54, 27.06], [-4.31, 3.9, 24.95], [-2.93, 3.48, 22.96], [-3.83, 2.39, 20.92], [-1.85, 4.61, 31.15], [-0.48, 4.17, 29.1], [-1.48, 3.14, 27.06], [-1.92, 4.53, 24.99], [-0.51, 4.08, 23.03], [-1.48, 3.04, 21.1]], "largest_force_eV_per_A": 0.011}, "run_times": ["structure search with the learned potential PET-MAD and D3 (72 atoms): 105 s on 16 vCPUs (AMD EPYC).", "r²SCAN+rVV10 relaxation of a slab in our DFT code, 3 runs (30 to 72 atoms): 43 to 217 s each on 16 vCPUs (AMD EPYC, Intel Xeon).", "r²SCAN+rVV10 single point of a slab in our DFT code, 3 runs (30 to 72 atoms): 32 to 357 s each on 16 vCPUs (AMD EPYC, Intel Xeon)."]}